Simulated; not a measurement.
{"formula": "Y2O2(O2)", "space_group": "C2/m", "property": "point defect", "of": {"defect": "O vacancy", "site": ["O", "4i", 0.4104, 0, 0.559]}, "method": {"name": "r²SCAN supercell at one k-point, searched from several starting structures in PBEsol, corrected for its size, and set against HSE06's band edges", "program": "VASP 6.6.1, with our DFT code for the band edges and the permittivity, and pydefect 0.10.1 for the correction", "known_error": "Seven anion vacancies' levels were 0.6 eV from measured ones on average; formation energies were 0.5 eV off for Schottky and Frenkel pairs, nearly all in halides, and a like calculation of neutral oxygen vacancies was 0.8 eV off."}, "notes": ["Each charge's spin was chosen in PBEsol, at a k-point that splits degenerate levels, so a higher one may be the true one.", "The remaining notes are on the crystal's structure and ground state.", "The gap in r²SCAN is typically 20 to 30% too narrow, by our tests."], "caution": "Some of these results are doubtful; see the notes after them.", "values": {"stable_charges": null, "transition_levels": null, "formation_energy_with_fermi_level_at_valence_band_top_eV": null, "formation_energy_with_fermi_level_in_mid_gap_eV": null}, "structure": {"cell": {"a": 6.697, "b": 3.751, "c": 6.188, "beta": 96.79}, "sites": [["Y", "4i", 0.1875, 0, 0.2294], ["O", "4i", 0.1477, 0, 0.8546], ["O", "4i", 0.4104, 0, 0.559]], "relaxed_in": "r²SCAN", "starting_structure": "a calculated one from the Open Quantum Materials Database"}, "ground_state": {"method": "r²SCAN", "program": "our DFT code", "energy_above_hull_meV_per_atom": 1, "magnetic_order": "none"}, "notes_on_the_results": {"notes": ["Charges from +2 to −4 were calculated, in a supercell of 66 atoms whose images lie 9.6 Å apart. There, at one mean-value k-point, away from Γ, VASP relaxed 13 defect structures with PBEsol, and then, with r²SCAN, the best at each charge that the defect held. A relaxation stops, often at its first step in the second functional, once it is predicted to gain under 4 meV more in the first or 8 meV in the second, and that gain is counted. One that runs out of steps may have up to 50 meV left. The size correction (after Kumagai and Oba) uses a static permittivity of 10.9 to 12.3 by axis. Of two sites it is on the one that is lowest at a charge of 0, by 0.00 eV in PBEsol. Its other charges were started only there, and on another site its levels may differ.", "The band edges are HSE06's, by our DFT code, 5.7 eV apart. Aligned by the mean electrostatic potential, HSE06's valence-band top lies 0.85 eV below r²SCAN's, and its conduction-band bottom 0.55 eV above r²SCAN's, whose gap is 4.35 eV with the supercell's settings. Unless it is said below, a deep level stays put while those edges move, so its depth changes by that edge's shift.", "The defect's levels aren't settled, since at a charge of −4 a run didn't finish or didn't settle.", "The study goes on without counting those runs of the defect, so none of the numbers below is settled. That leaves no calculated state at a charge of −4, though one there may be stable. It may lie far lower, so any formation energy below may be far too high, and any charge beyond those that were calculated is a guess. As the Fermi level rises through the gap, the defect's charge goes from 0 to −1, then −2, then −3. (0/−1) lies 2.71 eV above the valence-band top and 3.03 eV below the conduction-band bottom. (−1/−2) lies 2.98 eV above the valence-band top and 2.76 eV below the conduction-band bottom. (−2/−3) lies 3.16 eV above the valence-band top and 2.59 eV below the conduction-band bottom.", "At a charge of 0, its nearest O (at first 1.48 Å away) moves about 0.2 Å inwards. At a charge of −1, with one unpaired electron and 84% of the atoms' spin on two O, its nearest O (at first 1.48 Å away) moves about 0.2 Å inwards. At a charge of −2, with two unpaired electrons and 83% of the atoms' spin on four O, its nearest O (at first 1.48 Å away) moves about 0.1 Å inwards. At a charge of −3, with one unpaired electron and 83% of the atoms' spin on two O, its nearest O (at first 1.48 Å away) moves about 0.1 Å inwards.", "Formation energy, not settled: 0.48 eV with the Fermi level in mid-gap (0.64 eV at the valence-band top and −7.74 eV at the conduction-band bottom), with a chemical potential, counted from the element at 0 K, of −0.02 eV for O, in equilibrium with solid Y₂O₃ from the Materials Project. By these energies the crystal can't form from O₂ at 1000 K and 1 bar (−1.10 eV for O), so the growth that needs the least of that gas is taken, whether or not it is the best. Where the energy is below zero, the defect would form until it had moved the Fermi level.", "At a charge of −2 the defect can capture a hole from the valence-band top, which frees 2.98 eV. Its luminescence isn't settled, since its levels aren't, so these numbers are only for information. The atoms then move, by 2.7 amu^½ Å in mass-weighted distance, and give 1.62 eV to phonons, so the emission peaks at 1.36 eV. Of that relaxation, 0.27 eV is the correction for the cell's size, mostly for the ions' polarisation beyond it. The motion and its forces are only those within the cell. By the forces that set off that motion, the phonons' mean energy is 24 meV, and so the Huang–Rhys factor is 67. That makes the band 0.47 eV wide at half its height in the cold, and 0.71 eV at 300 K. The two states' parabolas cross 0.29 eV up, which is the classical barrier to capture without light. Any error in HSE06's gap passes into these energies.", "At a charge of −4 at least one starting structure didn't settle, or rearranged the whole cell, and is left out."]}, "run_times": {"this_property": ["Our DFT code, r²SCAN single point (6 atoms, 120 k-points): 5 s on 4 vCPUs (AMD EPYC).", "Our DFT code, HSE06 single point with band energies (6 atoms, 75 k-points, bands at 10 k-points): 27 s on 16 vCPUs (AMD EPYC).", "Our DFT code, r²SCAN single point with band energies (6 atoms, 240 k-points, bands at 4 k-points): 6 s on 4 vCPUs (AMD EPYC).", "Our DFT code, r²SCAN DFPT Γ-point phonons, permittivity and Born charges with their ground state (6 atoms, 120 k-points, further k-points of its own for the field's response): 9 s on 16 vCPUs (AMD EPYC).", "pydefect, finite-size charge corrections, 15 runs: 2 to 3 s each on 4 vCPUs, summing to 33 s.", "Its runs, timed or not, include those on the perfect crystal, and any on an element, but not those behind its hull of competing phases."]}}